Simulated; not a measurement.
{"formula": "NaHSeO4", "space_group": "P2_1/c", "property": "lattice thermal conductivity", "of": {"temperature_K": 600}, "method": {"name": "the phonons' Boltzmann equation with three-phonon, four-phonon and isotope scattering, and wave-like tunnelling between branches, on forces from r²SCAN", "program": "The DFT code, phono3py 4.13 and FourPhonon 1.3, with our own scripts for the force constants", "known_error": "In our tests near 300 K, some in PBEsol, crystals that were too anharmonic for this method or had imaginary modes came out at 0.3 to 4 times the measured value."}, "notes": ["An element's sites are numbered in the order in which the structure lists them.", "Wavevectors q are in the reciprocal axes of the conventional cell.", "The remaining notes are on the crystal's structure and ground state.", "The gap in r²SCAN is typically 20 to 30% too narrow, by our tests."], "caution": "Some of these results are doubtful; see the notes after them.", "values": {"conductivity_W_per_m_K": null}, "structure": {"cell": {"a": 5.283, "b": 7.899, "c": 9.34, "beta": 111.83}, "sites": [["Na", "4e", -0.0028, 0.0019, 0.2954], ["H", "4e", 0.3731, 0.0366, 0.1317], ["Se", "4e", 0.4151, 0.7252, 0.5619], ["O", "4e", 0.2294, 0.6086, 0.0484], ["O", "4e", 0.2683, 0.2456, 0.8232], ["O", "4e", 0.2714, 0.5677, 0.6393], ["O", "4e", 0.3808, 0.6552, 0.3907]], "relaxed_in": "r²SCAN", "starting_structure": "a measured one from the Crystallography Open Database"}, "ground_state": {"method": "r²SCAN", "program": "dft", "energy_above_hull_meV_per_atom": 0, "magnetic_order": "none"}, "notes_on_the_results": {"notes": ["The conductivity isn't settled, since the calculation gives its phonons a mean width of 16.5% of their frequencies, counting none as over 100%, which is too wide for the method, whose limit is 8%. That width may be the method's error, since the crystal has stiff bonds, with phonons up to 3167 cm⁻¹, and where such bonds swing, as in a molecular ion, this method can overstate four-phonon scattering. Without four-phonon scattering, whose calculated rates are unsure once they are so high, the mean width would be 5.7%. The fitted force constants give no imaginary phonon.", "The solution itself came to 1.03 W/(m K), as a mean over directions. That and the figures below may be far off, and count as no values. In our tests, crystals that were too anharmonic mostly came out at 0.4 to 0.9 times their measured conductivities, but CuI at 4 times. The force constants were fitted to the forces in 70 randomly displaced supercells, with Born charges found by perturbation theory with r²SCAN.", "By direction, the solution came to 1.00 W/(m K) along a, 1.32 along b and 0.83 along c, and its principal values are 0.78, 1.00 and 1.32. The lowest lies 5° from the normal to a and b.", "The heat capacity is 2.70 MJ/(m³ K). In displacements as large as classical thermal motion's, the cubic forces are 24% of the harmonic ones. The strongest bonds set that figure, which says little of a loosely held atom. Over all the modes, most of which carry little heat, the phonons' widths are on average 16.5% of their frequencies, and would be 5.7% without four-phonon scattering. Four-phonon collisions make 30% of the scattering of those that carry the heat.", "Half of the heat is carried by phonons below 40 cm⁻¹, and nine tenths below 118, in a spectrum that reaches 3167 and whose widest gap runs from 1295 to 3073. Half is carried by free paths of over 4.4 nm, in modes that hold 0.65% of the heat capacity. Half is carried by phonons that are faster than 2.0 km/s, and half by those that live longer than 1.8 ps. These medians follow whichever modes still carry the heat, so more scattering can raise them.", "By frequency, in steps of 20 cm⁻¹ from zero, the shares of the heat are 6, 44, 27, 10, 3, 1, 1, 1, 2 and 1%, with 5% above 200. By branch, counted from the lowest at each wavevector, the first 6 carry 29, 22, 24, 4, 3 and 2%, and the other 78 together 17%.", "These are the 8 modes with the largest shares of the heat on this mesh of 225 wavevectors, each with its number of equivalent wavevectors, its frequency, speed and lifetime, and their joint share: branch 3 at q = (1/9, 0, 0), ×2, 29 cm⁻¹, 3.7 km/s, 5.3 ps, 3.7%; branch 3 at q = (0, 0, 1/5), ×2, 29 cm⁻¹, 3.7 km/s, 4.9 ps, 3.5%; branch 1 at q = (1/9, 1/5, 0), ×4, 20 cm⁻¹, 1.8 km/s, 9.9 ps, 3.3%; branch 3 at q = (0, 1/5, 0), ×2, 30 cm⁻¹, 3.2 km/s, 4.0 ps, 2.6%; branch 3 at q = (1/9, 0, −1/5), ×2, 32 cm⁻¹, 3.6 km/s, 3.5 ps, 2.4%; branch 3 at q = (0, 1/5, 1/5), ×4, 46 cm⁻¹, 3.6 km/s, 1.8 ps, 2.2%; branch 2 at q = (0, 1/5, 1/5), ×4, 28 cm⁻¹, 2.5 km/s, 2.9 ps, 1.8%; branch 1 at q = (1/9, 0, −1/5), ×2, 18 cm⁻¹, 2.0 km/s, 8.0 ps, 1.7%. The modes nearest Γ also stand for the longer waves that the mesh misses, so their shares, and those of the lowest frequencies, depend on the mesh. The four-phonon rates are sampled at random, so the lifetime and share of a mode that is scattered mostly that way can be far off.", "It would be 19% higher without four-phonon scattering, the same with one isotope of each element, and the same by relaxation times. Tunnelling between modes gives 68% of it, or 0.70 W/(m K), which is left out of the shares of the heat above. Our own correction for the longest sound waves, which phono3py's mesh samples poorly, gives 5% of the conductivity. In grains of 100 nm, whose walls scatter every phonon, it is 1.01 W/(m K), or 98% as much. That includes 0.70 W/(m K) of tunnelling, which was calculated again with the walls' scattering added to the modes' widths. Of the heat in those grains, tunnelling aside, half is carried below 42 cm⁻¹ and nine tenths below 131, and the lowest three branches carry 73%. With tunnelling, the conductivity within such a grain is 0.97 W/(m K) along a, 1.30 along b and 0.80 along c. Tunnelling isn't calculated again for the mean values without four-phonon scattering and with one isotope of each element, but is held at 0.70 W/(m K).", "By the fitted force constants, the lowest optical mode at Γ is 63 cm⁻¹, with 47% of its kinetic energy on O (18% on O1 and 17% on O2) and 44% on Se; and the lowest mode of the waves that double the cell, at q = (0, 0, 1/2), is 35 cm⁻¹, with 46% of its kinetic energy on Se, 41% on O (12% on O2 and 11% on O3) and 13% on Na. Under 40 cm⁻¹ the fit can be off by tens of cm⁻¹, and can hide a weak instability. A mode can be low because its atoms are heavy, so these shares needn't show which atom is held most loosely.", "At 600 K its phonons are strongly damped. Heat then also shifts their frequencies, which is left out, and can change the value by a third or more. The widths and the four-phonon share may be too high, and the conductivity too low, since the crystal has stiff bonds, with phonons up to 3167 cm⁻¹, and where such bonds swing, as in a molecular ion, this method can overstate four-phonon scattering. Hydrogen's zero-point motion is large, and its effect on the force constants is left out. In our test, r²SCAN gave LiH 1.5 times its measured conductivity, and NaH 3 times a pressed pellet's.", "A separate calculation of its harmonic spectrum, by frozen waves, found no imaginary mode at its own wavevectors."]}, "run_times": {"this_property": ["Drawing of randomly displaced supercells: 3 s on 4 vCPUs (AMD EPYC).", "r²SCAN single point, 74 runs: from 7 s (140 atoms, 1 k-point) to 29 s (140 atoms, 6 k-points) on 16 vCPUs (AMD EPYC), summing to 16 min.", "r²SCAN DFPT permittivity and Born charges with their ground state (28 atoms, 24 k-points, further k-points of its own for the field's response): 21 s on 16 vCPUs (AMD EPYC).", "phono3py and FourPhonon, phonon Boltzmann transport with three-phonon scattering and randomly sampled four-phonon processes, after a fit of force constants to given forces (28 atoms, 225 three-phonon q-points): 6.8 min on 16 vCPUs (Intel Xeon).", "Together these used 6.3 vCPU-hours."]}}